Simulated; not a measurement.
{"formula": "CaSnO2S", "space_group": "P4mm", "property": "Pockels effect", "method": {"name": "r²SCAN perturbation theory for χ⁽²⁾, the Raman tensors, the Born charges and the vibrations at Γ, in a clamped cell at 0 K and at low optical frequency", "program": "The DFT code, with our own scripts for combining those by Veithen, Gonze and Ghosez's formula", "known_error": "In our tests on three crystals whose gaps in r²SCAN are under 1.5 eV, CdSe's r was 0.9 times the measured one, GaAs's 1.4 times, and CuCl's had the wrong sign."}, "notes": ["r is in Voigt's notation, with x, y and z along a, b and c. Symmetry gives the entries that aren't listed, and all change sign in the inverted crystal.", "Each largest value is over all polarisations of the light and directions of the field. The field's sense, which isn't given, is the one that makes r positive, and its parts' signs follow that.", "A field E changes the refractive index n by −n³rE/2.", "Where a cation has a lone pair, as Pb, Bi and Sn can, r²SCAN can greatly overstate the polar distortion, as it did in PbTiO₃ and Sn₂P₂S₆.", "The values leave out spin–orbit coupling.", "The remaining notes are on the crystal's structure and ground state.", "The gap in r²SCAN is typically 20 to 30% too narrow, by our tests."], "values": {"largest_r_pm_per_V": 4.1, "largest_n3r_pm_per_V": 44.9, "largest_n3r_over_the_permittivity_along_the_field_pm_per_V": 4.45, "of_the_largest_r": {"light_polarised": "along c", "field": "along c", "electrons_part_pm_per_V": 2.35, "ions_part_pm_per_V": 1.74, "clamped_permittivity_along_the_field": 10.1, "vibrations_that_give_most": [{"frequency_cm-1": 358, "part_pm_per_V": 3.19, "kinetic_energy": "39% on S, 34% on Sn and 27% on O"}, {"frequency_cm-1": 423, "part_pm_per_V": -1.66, "kinetic_energy": "59% on O and 39% on S"}]}, "r_pm_per_V": {"r33": 4.1, "r13": 1.82, "r51": 1.73}, "electrons_parts_pm_per_V": {"r33": 2.35, "r13": 1.39, "r51": 1.18}, "ions_parts_pm_per_V": {"r33": 1.74, "r13": 0.43, "r51": 0.55}, "refractive_indices_for_light_polarised": {"across c": 2.05, "along c": 2.221}}, "structure": {"cell": {"a": 3.842, "c": 5.791}, "sites": [["Ca", "1a", 0, 0, 0], ["Sn", "1b", 0.5, 0.5, 0.3708], ["O", "2c", 0.5, 0, 0.2438], ["S", "1b", 0.5, 0.5, 0.7784]], "relaxed_in": "r²SCAN", "starting_structure": "a calculated one from the Open Quantum Materials Database"}, "ground_state": {"method": "r²SCAN", "program": "dft", "energy_above_hull_meV_per_atom": 22, "magnetic_order": "none"}, "notes_on_the_results": {"notes": ["The electrons' response keeps r²SCAN's own gap, which is about 1.2 eV on its k-mesh, though a mesh can miss the band edges. The cell is clamped, as above its acoustic resonances, so the part that a piezoelectric strain adds is left out.", "The product n³r is largest for about the same light and field as r.", "The ratio of n³r to the clamped permittivity along the field is largest for about the same light and field as r."]}, "run_times": {"this_property": ["r²SCAN DFPT Raman tensors and χ⁽²⁾ with their ground state (5 atoms, 144 k-points, 847-point k-mesh for the density and further k-points of its own for the field's response): 60 s on 16 vCPUs (AMD EPYC).", "r²SCAN DFPT Γ-point phonons, permittivity and Born charges with their ground state (5 atoms, 256 k-points, further k-points of its own for the field's response): 16 s on 16 vCPUs (AMD EPYC).", "Together these used 20 vCPU-minutes."]}}